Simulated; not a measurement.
{"formula": "LaCuSnSe3", "space_group": "P2_1/m", "property": "Seebeck coefficient against doping and temperature", "of": {"carriers": "holes"}, "method": {"name": "Boltzmann equation at a constant relaxation time, on r²SCAN's bands with spin–orbit coupling and without rVV10", "program": "The DFT code and BoltzTraP2 26.3.1", "known_error": "In our only tests with gaps over 1 eV in r²SCAN, on three oxides and TiCoSb, whose gaps reach 2.2 eV, it fell short of all 14 measured coefficients, typically by a third. Our checks add no k-points between the lines that a note describes, so a value can occasionally be off by several times what they show, above all where many bands cross near an edge, as in a supercell."}, "notes": ["Each mass is that of one parabolic band with as many holes and the same conductivity or Seebeck coefficient. Those are of the holes alone, and count the undoped crystal's own among them.", "The values without an axis are for grains of all orientations side by side. In so low a symmetry the axes are the conductivity's principal ones, which are found anew at each doping and temperature.", "While one sign of carrier conducts, the coefficient depends on how the relaxation time changes with energy, and not on its length. The second set of values has scattering in proportion to the density of states, which in doped crystals missed measurements by more, nearly always falling short, and sometimes had the wrong sign.", "The highest power factor is sought among the dopings of 10¹⁷ to 10²¹ per cm³ that give the coefficient the carriers' own sign, and leave the Fermi level within 0.5 eV of the gap.", "Doping only moves the Fermi level in the static crystal's bands, which is crude at 10²¹ per cm³. Phonon drag and polarons are left out, and whether the crystal can be so doped or so heated isn't calculated.", "The remaining notes are on the crystal's structure and ground state.", "r²SCAN+rVV10 puts Cu's and Ag's filled d levels too high, so such a compound's gap is typically 0.6 to 1.1 eV too narrow, and can close."], "caution": "Some of these results are doubtful; see the notes after them.", "structure": {"cell": {"a": 8.808, "b": 4.034, "c": 8.862, "beta": 98.77}, "sites": [["La", "2e", 0.1564, 0.25, 0.2265], ["Cu", "2e", 0.0739, 0.25, 0.575], ["Sn", "2e", 0.6496, 0.25, 0.1636], ["Se", "2e", 0.1046, 0.25, 0.8619], ["Se", "2e", 0.6023, 0.25, 0.8438], ["Se", "2e", 0.7924, 0.25, 0.51]], "relaxed_in": "r²SCAN+rVV10", "starting_structure": "a calculated one from the Alexandria database"}, "values": {"net_doping_per_cm3": [1e+18, 1e+19, 1e+20, 1e+21], "seebeck_coefficient_microvolt_per_K": {"300 K": [524, 329, 156, 67], "600 K": [650, 452, 263, 111], "900 K": [676, 520, 326, 151]}, "seebeck_coefficient_with_scattering_by_density_of_states_microvolt_per_K": {"300 K": [449, 254, 81, 11], "600 K": [558, 360, 170, 35], "900 K": [553, 429, 236, 72]}, "seebeck_coefficient_by_axis_microvolt_per_K": {"best conducting": {"300 K": [518, 322, 177, 89], "600 K": [681, 484, 294, 130], "900 K": [696, 543, 348, 162]}, "second": {"300 K": [537, 343, 151, 48], "600 K": [636, 439, 248, 95], "900 K": [686, 507, 313, 143]}, "third": {"300 K": [517, 321, 136, 15], "600 K": [610, 412, 220, 74], "900 K": [612, 483, 289, 126]}}, "conductivity_over_relaxation_time_1e18_per_ohm_m_s": {"300 K": [0.031, 0.31, 2.7, 14], "600 K": [0.02, 0.19, 1.8, 12], "900 K": [0.014, 0.14, 1.3, 11]}, "conductivity_over_relaxation_time_by_axis_1e18_per_ohm_m_s": {"best conducting": {"300 K": [0.034, 0.34, 2.9, 24], "600 K": [0.025, 0.25, 2.4, 21], "900 K": [0.021, 0.21, 2.0, 18]}, "second": {"300 K": [0.033, 0.33, 2.9, 13], "600 K": [0.02, 0.19, 1.8, 11], "900 K": [0.013, 0.13, 1.3, 9.3]}, "third": {"300 K": [0.027, 0.26, 2.2, 5.9], "600 K": [0.014, 0.14, 1.2, 5.4], "900 K": [0.0086, 0.081, 0.75, 4.7]}}, "undoped_seebeck_coefficient_microvolt_per_K": {"600 K": -196, "900 K": -191}, "undoped_seebeck_coefficient_with_scattering_by_density_of_states_microvolt_per_K": {"600 K": -471, "900 K": -411}, "undoped_seebeck_coefficient_by_axis_microvolt_per_K": {"best conducting": {"600 K": -267, "900 K": -214}, "second": {"600 K": -449, "900 K": -388}, "third": {"600 K": 371, "900 K": 161}}, "undoped_conductivity_over_relaxation_time_1e18_per_ohm_m_s": {"600 K": 5.6e-05, "900 K": 0.0046}, "undoped_conductivity_over_relaxation_time_by_axis_1e18_per_ohm_m_s": {"best conducting": {"600 K": 7.8e-05, "900 K": 0.007}, "second": {"600 K": 5.5e-05, "900 K": 0.004}, "third": {"600 K": 3.4e-05, "900 K": 0.0027}}, "undoped_carriers_of_each_sign_per_cm3": {"600 K": 1200000000000000.0, "900 K": 1.2e+17}, "fermi_level_below_the_valence_band_top_eV": {"300 K": [-0.09, -0.03, 0.04, 0.16], "600 K": [-0.26, -0.14, -0.02, 0.14], "900 K": [-0.46, -0.29, -0.1, 0.11]}, "conductivity_mass_in_electron_masses": {"300 K": [0.9, 0.91, 1.1, 2.0], "600 K": [1.4, 1.5, 1.6, 2.3], "900 K": [2.0, 2.0, 2.1, 2.7]}, "seebeck_mass_in_electron_masses": {"300 K": [1.3, 1.3, 1.4, 2.3], "600 K": [1.7, 1.7, 1.7, 2.0], "900 K": [1.9, 1.9, 1.9, 2.1]}, "highest_power_factor_over_relaxation_time_1e10_W_per_m_K2_s": {"300 K": 6.6, "600 K": 17, "900 K": 24}, "doping_at_that_power_factor_per_cm3": {"300 K": 1e+20, "600 K": 5e+20, "900 K": 8e+20}, "seebeck_coefficient_at_that_power_factor_microvolt_per_K": {"300 K": 138, "600 K": 151, "900 K": 167}, "gap_of_these_bands_eV": 1.2}, "ground_state": {"method": "r²SCAN+rVV10", "program": "dft", "energy_above_hull_meV_per_atom": 76, "magnetic_order": "none"}, "notes_on_the_results": {"notes": ["The undoped crystal's own electrons and holes change the coefficient by 10 μV/K or more up to 10¹⁸ per cm³ at 900 K, and the second set's often at heavier doping and lower temperature too. Those values hang on the gap, and on giving electrons and holes the same relaxation time. r²SCAN usually makes a gap too narrow.", "The bands have a gap of 1.20 eV, against a gap of 1.21 eV without spin–orbit coupling. r²SCAN puts empty f bands too low and filled ones too high, so these results would be unreliable if the narrow f bands of La lay near a band edge, which this calculation doesn't tell.", "Within 0.3 eV of their top, the valence bands have maxima at a point near k = (0.42, 0, 0.19) (2 valleys) and at a point near k = (0.54, 0, −0.4) (2 valleys, 0.15 eV lower). Here k is in the reciprocal axes of the conventional cell. Valleys with a barrier of under 15 meV between them count as one. Where two bands cross, the interpolation can make the crossing look like a valley.", "The sums count the calculated bands' states within 1.2 eV of the band edges, with BoltzTraP2's limit on the Fermi function's argument (fd._FD_XMAX) set to 60. For the second set, our script finds the mean squared velocity at each energy in bins of 0.005 meV, on up to eight randomly shifted k-meshes.", "BoltzTraP2 interpolated the bands from 905 k-points that symmetry leaves distinct, and misses further points near the edges by about 1 meV. The crystal's lattice planes lie up to 8.8 Å apart, so each k-point near a band edge was put on a line of 16 across the zone, at right angles to those planes. As a check, the sums were repeated with lines of half as many, and with a Fourier series that is smoother from one line to the next, each time with other random shifts. That changes the given tables of Seebeck coefficients and conductivities by 3% or less, with a coefficient's size taken as at least 86 μV/K and at most 500.", "The undoped values hang on the gap, and the coefficient above all on the assumption that electrons and holes have the same relaxation time. At 600 K they hold only for a perfect crystal, since a real one's defects can outnumber so few carriers. At 300 K so few carriers cross the gap that they aren't given."]}, "run_times": {"this_property": ["r²SCAN single point, 2 runs (12 atoms): 12 s (36 k-points) and 28 s (140 k-points) on 4 vCPUs (AMD EPYC).", "r²SCAN single point with band energies (12 atoms, 36 k-points, bands at 85 k-points): 16 s on 16 vCPUs (AMD EPYC).", "r²SCAN single point with band energies, 2 runs (12 atoms, 36 k-points): 13 s (bands at 11 k-points) and 16 s (bands at 22 k-points) on 4 vCPUs (AMD EPYC).", "r²SCAN+SOC single point with band energies, 3 runs (12 atoms, 36 k-points): from 48 s (bands at 53 k-points) to 72 s (bands at 101 k-points) on 16 vCPUs (Intel Xeon), summing to 2.9 min.", "r²SCAN+SOC single point with band energies, 4 runs (12 atoms, 36 k-points): from 99 s to 2.3 min (both of those: bands at 186 k-points) on 16 vCPUs (Intel Xeon), summing to 7.8 min.", "BoltzTraP2, band interpolation and Boltzmann transport, 3 runs (12 atoms, 14 bands): from 26 s to 35 s (both of those: 905 irreducible k-points) on 4 vCPUs (AMD EPYC), summing to 91 s.", "BoltzTraP2, band interpolation and search for valleys (12 atoms, 14 bands, 166 irreducible k-points): 4 s on 4 vCPUs (AMD EPYC).", "Together these used 3.1 vCPU-hours."]}}